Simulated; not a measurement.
{"material": "amorphous Sr₀.₉Y₀.₁O₁.₀₅ on 4H-SiC", "family": "amorphous insulators on GaN and silicon carbide", "design": {"channel": "4H-SiC", "host": "Sr", "guest": "Y", "share": 0.1, "nitrogen": 0}, "what": "one periodic stack of amorphous Sr₀.₉Y₀.₁O₁.₀₅ and 4H-SiC(0001), with two interfaces", "formula": "Sr41Y4C120H24O59Si120", "method": "Quenched from the melt with the learned potential PET-MAD, and partly relaxed in r²SCAN with the channel's inner planes held. The barriers use this stack's line-up, HSE06 edges for the channel, and dielectric-dependent PBE0 edges for the vibrating glass. The channel is two mirrored halves, whose backs are capped with hydrogen and face each other across a gap.", "check_against_measurements": {"summary": "Barriers for holes were compared with 18 photoemission values from three groups, mostly of simple oxides on GaN. A change of insulator within one group's values was 0.63 eV off, against 1.03 eV for predicting no change, but among the metal oxides alone it was hardly better than predicting no change. Barriers for electrons failed the same check (1.6 eV off, no better than no change), and oxynitrides, the interface's own dipole and the other properties are unchecked.", "properties": {"barrier for holes": {"bar": "missed, with an error in a change of 0.63 eV, where 0.5 was allowed and predicting no change gives 1.03", "least_change_taken_as_resolved": "0.65 eV"}}, "failed": {"barrier for electrons": "an error in a change of 1.63 eV, against a bar of 0.50 and 1.60 for predicting no change"}}, "known_limit": "Against 12 measured cases on GaN and SiC, ten of this method's conduction edges were within about 0.8 eV, as often high as low. MgO's was about 3 eV too low, and that of an oxide of Al and Ti 1.5 eV too high. So a change in the barrier for electrons between insulators was no better than predicting none.", "caveats": ["By our own rule, a cell is partly crystallised if its cations' strongest Bragg peak is over half a perfect crystal's. Glassy ones have 0.15 to 0.4 of it, and some lie between.", "The hybrid's gaps of these glasses can miss those of real films by about 2 eV either way. Silica's is 9.9 eV against a measured 8.9 (Afanas'ev and Stesmans, 2000), and MgO's barriers on GaN are 2.3 eV for holes and 0.1 for electrons, against a measured 1.2 and 2.8 (Supardan and colleagues, 2019)."], "quench_ps": 13.8, "partly_crystallised": false, "strongest_bragg_peak_of_the_cations": 0.284, "barriers_ev": {"electrons": -0.588, "holes": 1.79}, "r2scan_gap_at_one_k_point_ev": 0.729, "largest_force_left_ev_angstrom": 0.109, "structure_from_learned_potential": {"lattice_angstrom": [[9.228, 5.328, 0.0], [-9.228, 5.328, 0.0], [0.0, 0.0, 52.178]], "sites_fractional": [["Si", 0.0076, 0.5013, 0.5259], ["Si", 0.1673, 0.8382, 0.5176], ["Si", 0.0012, 0.0039, 0.5271], ["Si", 0.1648, 0.3327, 0.5254], ["Si", 0.3371, 0.6696, 0.5169], ["Si", 0.3325, 0.1722, 0.5263], ["Si", 0.5027, 0.509, 0.5273], ["Si", 0.6703, 0.8395, 0.5266], ["Si", 0.49, 0.9939, 0.5268], ["Si", 0.6674, 0.3318, 0.528], ["Si", 0.8359, 0.6639, 0.527], ["Si", 0.8379, 0.1683, 0.5268], ["C", 0.1694, 0.6712, 0.512], ["C", 0.3336, 0.005, 0.5124], ["C", 0.1663, 0.1677, 0.5132], ["C", 0.3328, 0.5003, 0.5127], ["C", 0.5025, 0.8364, 0.5126], ["C", 0.5023, 0.3385, 0.5147], ["C", 0.6708, 0.6708, 0.5143], ["C", 0.8361, 0.0022, 0.5134], ["C", 0.6633, 0.1621, 0.5152], ["C", 0.8366, 0.4984, 0.5143], ["C", 0.9986, 0.8344, 0.5135], ["C", 0.0011, 0.3347, 0.5128], ["Si", 0.1661, 0.6665, 0.4753], ["Si", 0.3344, 0.0023, 0.4762], ["Si", 0.1659, 0.1668, 0.4773], ["Si", 0.3335, 0.499, 0.4762], ["Si", 0.5021, 0.8351, 0.4762], ["Si", 0.5011, 0.335, 0.4781], ["Si", 0.6677, 0.667, 0.4779], ["Si", 0.8343, 0.0008, 0.4776], ["Si", 0.6663, 0.1661, 0.4782], ["Si", 0.8326, 0.4985, 0.4779], ["Si", 0.9986, 0.8338, 0.4766], ["Si", 0.999, 0.3324, 0.4772], ["C", 0.1667, 0.5, 0.465], ["C", 0.3333, 0.8333, 0.465], ["C", 0.1667, 1.0, 0.465], ["C", 0.3333, 0.3333, 0.465], ["C", 0.5, 0.6667, 0.465], ["C", 0.5, 0.1667, 0.465], ["C", 0.6667, 0.5, 0.465], ["C", 0.8333, 0.8333, 0.465], ["C", 0.6667, 1.0, 0.465], ["C", 0.8333, 0.3333, 0.465], ["C", 0.0, 0.6667, 0.465], ["C", 0.0, 0.1667, 0.465], ["Si", 0.1667, 0.5, 0.4287], ["Si", 0.3333, 0.8333, 0.4287], ["Si", 0.1667, 1.0, 0.4287], ["Si", 0.3333, 0.3333, 0.4287], ["Si", 0.5, 0.6667, 0.4287], ["Si", 0.5, 0.1667, 0.4287], ["Si", 0.6667, 0.5, 0.4287], ["Si", 0.8333, 0.8333, 0.4287], ["Si", 0.6667, 1.0, 0.4287], ["Si", 0.8333, 0.3333, 0.4287], ["Si", 0.0, 0.6667, 0.4287], ["Si", 0.0, 0.1667, 0.4287], ["C", 0.1667, 0.6667, 0.4166], ["C", 0.3333, 0.0, 0.4166], ["C", 0.1667, 0.1667, 0.4166], ["C", 0.3333, 0.5, 0.4166], ["C", 0.5, 0.8333, 0.4166], ["C", 0.5, 0.3333, 0.4166], ["C", 0.6667, 0.6667, 0.4166], ["C", 0.8333, 0.0, 0.4166], ["C", 0.6667, 0.1667, 0.4166], ["C", 0.8333, 0.5, 0.4166], ["C", 0.0, 0.8333, 0.4166], ["C", 0.0, 0.3333, 0.4166], ["Si", 0.1667, 0.6667, 0.3804], ["Si", 0.3333, 0.0, 0.3804], ["Si", 0.1667, 0.1667, 0.3804], ["Si", 0.3333, 0.5, 0.3804], ["Si", 0.5, 0.8333, 0.3804], ["Si", 0.5, 0.3333, 0.3804], ["Si", 0.6667, 0.6667, 0.3804], ["Si", 0.8333, 0.0, 0.3804], ["Si", 0.6667, 0.1667, 0.3804], ["Si", 0.8333, 0.5, 0.3804], ["Si", 0.0, 0.8333, 0.3804], ["Si", 0.0, 0.3333, 0.3804], ["C", 1.0, 0.5, 0.3685], ["C", 0.1667, 0.8333, 0.3685], ["C", 0.0, 0.0, 0.3685], ["C", 0.1667, 0.3333, 0.3685], ["C", 0.3333, 0.6667, 0.3685], ["C", 0.3333, 0.1667, 0.3685], ["C", 0.5, 0.5, 0.3685], ["C", 0.6667, 0.8333, 0.3685], ["C", 0.5, 1.0, 0.3685], ["C", 0.6667, 0.3333, 0.3685], ["C", 0.8333, 0.6667, 0.3685], ["C", 0.8333, 0.1667, 0.3685], ["Si", 1.0, 0.5, 0.3322], ["Si", 0.1667, 0.8333, 0.3322], ["Si", 0.0, 0.0, 0.3322], ["Si", 0.1667, 0.3333, 0.3322], ["Si", 0.3333, 0.6667, 0.3322], ["Si", 0.3333, 0.1667, 0.3322], ["Si", 0.5, 0.5, 0.3322], ["Si", 0.6667, 0.8333, 0.3322], ["Si", 0.5, 1.0, 0.3322], ["Si", 0.6667, 0.3333, 0.3322], ["Si", 0.8333, 0.6667, 0.3322], ["Si", 0.8333, 0.1667, 0.3322], ["C", 0.1667, 0.6667, 0.3201], ["C", 0.3333, 0.0, 0.3201], ["C", 0.1667, 0.1667, 0.3201], ["C", 0.3333, 0.5, 0.3201], ["C", 0.5, 0.8333, 0.3201], ["C", 0.5, 0.3333, 0.3201], ["C", 0.6667, 0.6667, 0.3201], ["C", 0.8333, 0.0, 0.3201], ["C", 0.6667, 0.1667, 0.3201], ["C", 0.8333, 0.5, 0.3201], ["C", 0.0, 0.8333, 0.3201], ["C", 0.0, 0.3333, 0.3201], ["H", 0.1667, 0.6667, 0.2996], ["H", 0.3333, 0.0, 0.2996], ["H", 0.1667, 0.1667, 0.2996], ["H", 0.3333, 0.5, 0.2996], ["H", 0.5, 0.8333, 0.2996], ["H", 0.5, 0.3333, 0.2996], ["H", 0.6667, 0.6667, 0.2996], ["H", 0.8333, 0.0, 0.2996], ["H", 0.6667, 0.1667, 0.2996], ["H", 0.8333, 0.5, 0.2996], ["H", 0.0, 0.8333, 0.2996], ["H", 0.0, 0.3333, 0.2996], ["Si", 0.9988, 0.4987, 0.9993], ["Si", 0.1658, 0.8318, 0.9977], ["Si", 0.0016, 0.0021, 0.9982], ["Si", 0.1699, 0.3378, 0.9987], ["Si", 0.3492, 0.6711, 0.9992], ["Si", 0.3299, 0.17, 0.9983], ["Si", 0.4997, 0.5021, 0.0131], ["Si", 0.672, 0.8355, 0.998], ["Si", 0.4979, 0.0015, 0.9981], ["Si", 0.6651, 0.3325, 0.9988], ["Si", 0.8238, 0.655, 0.999], ["Si", 0.8332, 0.1668, 0.9972], ["C", 0.1726, 0.6674, 0.0103], ["C", 0.3307, 0.002, 0.0107], ["C", 0.1663, 0.1691, 0.0115], ["C", 0.3321, 0.5006, 0.0137], ["C", 0.5068, 0.8391, 0.0116], ["C", 0.4992, 0.3333, 0.0126], ["C", 0.6674, 0.669, 0.0131], ["C", 0.8355, 0.002, 0.0109], ["C", 0.6664, 0.167, 0.0108], ["C", 0.8315, 0.4967, 0.0123], ["C", 0.9956, 0.8288, 0.0101], ["C", 0.0004, 0.3327, 0.0111], ["Si", 0.1681, 0.6675, 0.0472], ["Si", 0.3321, 0.9998, 0.0473], ["Si", 0.1656, 0.1662, 0.0476], ["Si", 0.3307, 0.5, 0.0497], ["Si", 0.5015, 0.8355, 0.0476], ["Si", 0.4998, 0.331, 0.0493], ["Si", 0.6691, 0.6696, 0.0494], ["Si", 0.8337, 0.0012, 0.0473], ["Si", 0.6675, 0.1666, 0.0473], ["Si", 0.8337, 0.4993, 0.048], ["Si", 0.9996, 0.8324, 0.0471], ["Si", 0.9993, 0.3322, 0.0474], ["C", 0.1667, 0.5, 0.0602], ["C", 0.3333, 0.8333, 0.0602], ["C", 0.1667, 1.0, 0.0602], ["C", 0.3333, 0.3333, 0.0602], ["C", 0.5, 0.6667, 0.0602], ["C", 0.5, 0.1667, 0.0602], ["C", 0.6667, 0.5, 0.0602], ["C", 0.8333, 0.8333, 0.0602], ["C", 0.6667, 1.0, 0.0602], ["C", 0.8333, 0.3333, 0.0602], ["C", 0.0, 0.6667, 0.0602], ["C", 0.0, 0.1667, 0.0602], ["Si", 0.1667, 0.5, 0.0965], ["Si", 0.3333, 0.8333, 0.0965], ["Si", 0.1667, 1.0, 0.0965], ["Si", 0.3333, 0.3333, 0.0965], ["Si", 0.5, 0.6667, 0.0965], ["Si", 0.5, 0.1667, 0.0965], ["Si", 0.6667, 0.5, 0.0965], ["Si", 0.8333, 0.8333, 0.0965], ["Si", 0.6667, 1.0, 0.0965], ["Si", 0.8333, 0.3333, 0.0965], ["Si", 0.0, 0.6667, 0.0965], ["Si", 0.0, 0.1667, 0.0965], ["C", 0.1667, 0.6667, 0.1086], ["C", 0.3333, 0.0, 0.1086], ["C", 0.1667, 0.1667, 0.1086], ["C", 0.3333, 0.5, 0.1086], ["C", 0.5, 0.8333, 0.1086], ["C", 0.5, 0.3333, 0.1086], ["C", 0.6667, 0.6667, 0.1086], ["C", 0.8333, 0.0, 0.1086], ["C", 0.6667, 0.1667, 0.1086], ["C", 0.8333, 0.5, 0.1086], ["C", 0.0, 0.8333, 0.1086], ["C", 0.0, 0.3333, 0.1086], ["Si", 0.1667, 0.6667, 0.1448], ["Si", 0.3333, 0.0, 0.1448], ["Si", 0.1667, 0.1667, 0.1448], ["Si", 0.3333, 0.5, 0.1448], ["Si", 0.5, 0.8333, 0.1448], ["Si", 0.5, 0.3333, 0.1448], ["Si", 0.6667, 0.6667, 0.1448], ["Si", 0.8333, 0.0, 0.1448], ["Si", 0.6667, 0.1667, 0.1448], ["Si", 0.8333, 0.5, 0.1448], ["Si", 0.0, 0.8333, 0.1448], ["Si", 0.0, 0.3333, 0.1448], ["C", 1.0, 0.5, 0.1567], ["C", 0.1667, 0.8333, 0.1567], ["C", 0.0, 0.0, 0.1567], ["C", 0.1667, 0.3333, 0.1567], ["C", 0.3333, 0.6667, 0.1567], ["C", 0.3333, 0.1667, 0.1567], ["C", 0.5, 0.5, 0.1567], ["C", 0.6667, 0.8333, 0.1567], ["C", 0.5, 1.0, 0.1567], ["C", 0.6667, 0.3333, 0.1567], ["C", 0.8333, 0.6667, 0.1567], ["C", 0.8333, 0.1667, 0.1567], ["Si", 1.0, 0.5, 0.193], ["Si", 0.1667, 0.8333, 0.193], ["Si", 0.0, 0.0, 0.193], ["Si", 0.1667, 0.3333, 0.193], ["Si", 0.3333, 0.6667, 0.193], ["Si", 0.3333, 0.1667, 0.193], ["Si", 0.5, 0.5, 0.193], ["Si", 0.6667, 0.8333, 0.193], ["Si", 0.5, 1.0, 0.193], ["Si", 0.6667, 0.3333, 0.193], ["Si", 0.8333, 0.6667, 0.193], ["Si", 0.8333, 0.1667, 0.193], ["C", 0.1667, 0.6667, 0.2051], ["C", 0.3333, 0.0, 0.2051], ["C", 0.1667, 0.1667, 0.2051], ["C", 0.3333, 0.5, 0.2051], ["C", 0.5, 0.8333, 0.2051], ["C", 0.5, 0.3333, 0.2051], ["C", 0.6667, 0.6667, 0.2051], ["C", 0.8333, 0.0, 0.2051], ["C", 0.6667, 0.1667, 0.2051], ["C", 0.8333, 0.5, 0.2051], ["C", 0.0, 0.8333, 0.2051], ["C", 0.0, 0.3333, 0.2051], ["H", 0.1667, 0.6667, 0.2256], ["H", 0.3333, 0.0, 0.2256], ["H", 0.1667, 0.1667, 0.2256], ["H", 0.3333, 0.5, 0.2256], ["H", 0.5, 0.8333, 0.2256], ["H", 0.5, 0.3333, 0.2256], ["H", 0.6667, 0.6667, 0.2256], ["H", 0.8333, 0.0, 0.2256], ["H", 0.6667, 0.1667, 0.2256], ["H", 0.8333, 0.5, 0.2256], ["H", 0.0, 0.8333, 0.2256], ["H", 0.0, 0.3333, 0.2256], ["O", 0.0135, 0.0108, 0.9671], ["Sr", 0.2803, 0.3568, 0.8717], ["Sr", 0.0731, 0.4627, 0.7578], ["O", 0.8573, 0.1757, 0.5575], ["O", 0.9513, 0.5374, 0.6678], ["O", 0.1296, 0.6867, 0.7787], ["Sr", 0.7898, 0.7997, 0.5869], ["O", 0.0719, 0.1826, 0.8919], ["Sr", 0.5039, 0.4603, 0.9593], ["O", 0.0174, 0.0062, 0.6133], ["O", 0.6213, 0.8653, 0.6175], ["O", 0.7059, 0.1498, 0.9059], ["O", 0.6164, 0.0948, 0.6675], ["Sr", 0.2275, 0.1574, 0.6398], ["O", 0.6499, 0.6501, 0.7255], ["O", 0.4346, 0.1344, 0.6146], ["O", 0.6595, 0.856, 0.5568], ["Sr", 0.8817, 0.4957, 0.586], ["O", 0.2141, 0.9238, 0.6631], ["O", 0.2584, 0.8369, 0.8534], ["Sr", 0.4638, 0.5688, 0.767], ["O", 0.5623, 0.8154, 0.7787], ["O", 0.6401, 0.333, 0.9684], ["Sr", 0.6488, 0.3131, 0.6433], ["Sr", 0.0403, 0.1955, 0.9394], ["O", 0.3712, 0.6624, 0.6669], ["O", 0.569, 0.1536, 0.73], ["O", 0.1311, 0.436, 0.8478], ["O", 0.2108, 0.876, 0.7257], ["O", 0.1002, 0.2455, 0.67], ["Sr", 0.1828, 0.689, 0.6943], ["O", 0.327, 0.161, 0.5568], ["Sr", 0.3877, 0.0731, 0.6962], ["Sr", 0.464, 0.2205, 0.8201], ["O", 0.8158, 0.0407, 0.7142], ["O", 0.4878, 0.9981, 0.9673], ["Sr", 0.1538, 0.0134, 0.8718], ["O", 0.3928, 0.8524, 0.9085], ["Sr", 0.1955, 0.6325, 0.9454], ["Sr", 0.4859, 0.3502, 0.5859], ["O", 0.3857, 0.6619, 0.9694], ["Y", 0.6687, 0.2528, 0.7656], ["O", 0.8541, 0.6681, 0.5575], ["Sr", 0.8005, 0.977, 0.7583], ["Sr", 0.7843, 0.6092, 0.6896], ["Sr", 0.9289, 0.2951, 0.8785], ["Sr", 0.2797, 0.1048, 0.7583], ["O", 0.1606, 0.827, 0.9663], ["Sr", 0.0945, 0.2712, 0.8136], ["Y", 0.0363, 0.1916, 0.5868], ["O", 0.3022, 0.2279, 0.7185], ["O", 0.6706, 0.3301, 0.5591], ["Sr", 0.6254, 0.0053, 0.8108], ["O", 0.4442, 0.9577, 0.5566], ["O", 0.8252, 0.1917, 0.7826], ["O", 0.7814, 0.6224, 0.9689], ["O", 0.1733, 0.3402, 0.556], ["Sr", 0.6111, 0.8147, 0.6997], ["O", 0.5514, 0.414, 0.6751], ["O", 0.2388, 0.3666, 0.6095], ["O", 0.237, 0.4676, 0.789], ["O", 0.0206, 0.9788, 0.7543], ["O", 0.0474, 0.4981, 0.9072], ["Sr", 0.0057, 0.7523, 0.6388], ["O", 0.3875, 0.1586, 0.8913], ["Sr", 0.2407, 0.9533, 0.5836], ["Y", 0.1871, 0.7211, 0.8888], ["O", 0.8318, 0.1669, 0.9656], ["Sr", 0.5648, 0.3948, 0.7267], ["Sr", 0.3141, 0.434, 0.6949], ["O", 0.714, 0.5449, 0.6147], ["Sr", 0.0947, 0.433, 0.641], ["O", 0.1589, 0.7067, 0.6091], ["Sr", 0.9797, 0.7349, 0.753], ["Sr", 0.947, 0.8022, 0.9433], ["Sr", 0.4124, 0.8907, 0.6399], ["Sr", 0.3274, 0.0262, 0.9371], ["O", 0.2489, 0.205, 0.836], ["O", 0.0028, 0.0005, 0.558], ["O", 0.8946, 0.2466, 0.6127], ["Sr", 0.8091, 0.3488, 0.9387], ["O", 0.2799, 0.59, 0.7278], ["Y", 0.5133, 0.0605, 0.8815], ["O", 0.5282, 0.3544, 0.7736], ["O", 0.8331, 0.4439, 0.7375], ["Sr", 0.6508, 0.0592, 0.5852], ["Sr", 0.3635, 0.8358, 0.7575], ["Sr", 0.8249, 0.0345, 0.6452], ["O", 0.6152, 0.147, 0.8449], ["O", 0.4888, 0.5281, 0.5575], ["Sr", 0.2857, 0.5696, 0.5794], ["O", 0.9878, 0.4954, 0.9685], ["O", 0.0999, 0.8401, 0.9065], ["Sr", 0.5674, 0.6361, 0.6405], ["O", 0.0565, 0.5285, 0.5554], ["O", 0.6882, 0.8233, 0.9676], ["O", 0.4735, 0.065, 0.7861], ["Sr", 0.0437, 0.0514, 0.7061], ["Sr", 0.7853, 0.2357, 0.7024], ["Sr", 0.6133, 0.9389, 0.9386], ["O", 0.1967, 0.3654, 0.9681], ["O", 0.7754, 0.7983, 0.6674], ["O", 0.3412, 0.1995, 0.9677], ["Sr", 0.2145, 0.648, 0.8193]]}, "structure_after_r2scan": {"lattice_angstrom": [[9.228, 5.328, 0.0], [-9.228, 5.328, 0.0], [0.0, 0.0, 52.178]], "sites_fractional": [["Si", 0.0076, 0.5008, 0.5259], ["Si", 0.1668, 0.8366, 0.5173], ["Si", 0.9997, 0.0019, 0.5271], ["Si", 0.1639, 0.3311, 0.5258], ["Si", 0.3368, 0.6689, 0.5169], ["Si", 0.3307, 0.1695, 0.5266], ["Si", 0.5023, 0.5075, 0.5277], ["Si", 0.6698, 0.8378, 0.5267], ["Si", 0.4911, 0.9932, 0.5267], ["Si", 0.6655, 0.33, 0.5279], ["Si", 0.8353, 0.6619, 0.5272], ["Si", 0.8374, 0.1677, 0.5271], ["C", 0.1688, 0.6697, 0.5117], ["C", 0.3335, 0.0036, 0.5127], ["C", 0.1655, 0.1664, 0.5135], ["C", 0.3326, 0.4996, 0.5132], ["C", 0.5024, 0.8352, 0.5127], ["C", 0.5006, 0.3367, 0.515], ["C", 0.6703, 0.6694, 0.5146], ["C", 0.8351, 0.0014, 0.5136], ["C", 0.6636, 0.1618, 0.5153], ["C", 0.8358, 0.497, 0.5144], ["C", 0.9981, 0.8329, 0.5137], ["C", 0.0008, 0.3339, 0.5131], ["Si", 0.166, 0.6662, 0.4751], ["Si", 0.3342, 0.0021, 0.4763], ["Si", 0.1656, 0.1666, 0.4776], ["Si", 0.3335, 0.4989, 0.4764], ["Si", 0.502, 0.8347, 0.4762], ["Si", 0.5006, 0.3347, 0.4783], ["Si", 0.6678, 0.6666, 0.4781], ["Si", 0.8342, 0.0007, 0.4777], ["Si", 0.6663, 0.1658, 0.4783], ["Si", 0.8325, 0.4979, 0.478], ["Si", 0.9986, 0.8337, 0.4766], ["Si", 0.9987, 0.3321, 0.4774], ["C", 0.1667, 0.5, 0.465], ["C", 0.3333, 0.8333, 0.465], ["C", 0.1667, 1.0, 0.465], ["C", 0.3333, 0.3333, 0.465], ["C", 0.5, 0.6667, 0.465], ["C", 0.5, 0.1667, 0.465], ["C", 0.6667, 0.5, 0.465], ["C", 0.8333, 0.8333, 0.465], ["C", 0.6667, 1.0, 0.465], ["C", 0.8333, 0.3333, 0.465], ["C", 0.0, 0.6667, 0.465], ["C", 0.0, 0.1667, 0.465], ["Si", 0.1667, 0.5, 0.4287], ["Si", 0.3333, 0.8333, 0.4287], ["Si", 0.1667, 1.0, 0.4287], ["Si", 0.3333, 0.3333, 0.4287], ["Si", 0.5, 0.6667, 0.4287], ["Si", 0.5, 0.1667, 0.4287], ["Si", 0.6667, 0.5, 0.4287], ["Si", 0.8333, 0.8333, 0.4287], ["Si", 0.6667, 1.0, 0.4287], ["Si", 0.8333, 0.3333, 0.4287], ["Si", 0.0, 0.6667, 0.4287], ["Si", 0.0, 0.1667, 0.4287], ["C", 0.1667, 0.6667, 0.4166], ["C", 0.3333, 0.0, 0.4166], ["C", 0.1667, 0.1667, 0.4166], ["C", 0.3333, 0.5, 0.4166], ["C", 0.5, 0.8333, 0.4166], ["C", 0.5, 0.3333, 0.4166], ["C", 0.6667, 0.6667, 0.4166], ["C", 0.8333, 0.0, 0.4166], ["C", 0.6667, 0.1667, 0.4166], ["C", 0.8333, 0.5, 0.4166], ["C", 0.0, 0.8333, 0.4166], ["C", 0.0, 0.3333, 0.4166], ["Si", 0.1667, 0.6667, 0.3804], ["Si", 0.3333, 0.0, 0.3804], ["Si", 0.1667, 0.1667, 0.3804], ["Si", 0.3333, 0.5, 0.3804], ["Si", 0.5, 0.8333, 0.3804], ["Si", 0.5, 0.3333, 0.3804], ["Si", 0.6667, 0.6667, 0.3804], ["Si", 0.8333, 0.0, 0.3804], ["Si", 0.6667, 0.1667, 0.3804], ["Si", 0.8333, 0.5, 0.3804], ["Si", 0.0, 0.8333, 0.3804], ["Si", 0.0, 0.3333, 0.3804], ["C", 1.0, 0.5, 0.3685], ["C", 0.1667, 0.8333, 0.3685], ["C", 0.0, 0.0, 0.3685], ["C", 0.1667, 0.3333, 0.3685], ["C", 0.3333, 0.6667, 0.3685], ["C", 0.3333, 0.1667, 0.3685], ["C", 0.5, 0.5, 0.3685], ["C", 0.6667, 0.8333, 0.3685], ["C", 0.5, 1.0, 0.3685], ["C", 0.6667, 0.3333, 0.3685], ["C", 0.8333, 0.6667, 0.3685], ["C", 0.8333, 0.1667, 0.3685], ["Si", 1.0, 0.5, 0.3322], ["Si", 0.1667, 0.8333, 0.3322], ["Si", 0.0, 0.0, 0.3322], ["Si", 0.1667, 0.3333, 0.3322], ["Si", 0.3333, 0.6667, 0.3322], ["Si", 0.3333, 0.1667, 0.3322], ["Si", 0.5, 0.5, 0.3322], ["Si", 0.6667, 0.8333, 0.3322], ["Si", 0.5, 1.0, 0.3322], ["Si", 0.6667, 0.3333, 0.3322], ["Si", 0.8333, 0.6667, 0.3322], ["Si", 0.8333, 0.1667, 0.3322], ["C", 0.1667, 0.6667, 0.3201], ["C", 0.3333, 0.0, 0.3201], ["C", 0.1667, 0.1667, 0.3201], ["C", 0.3333, 0.5, 0.3201], ["C", 0.5, 0.8333, 0.3201], ["C", 0.5, 0.3333, 0.3201], ["C", 0.6667, 0.6667, 0.3201], ["C", 0.8333, 0.0, 0.3201], ["C", 0.6667, 0.1667, 0.3201], ["C", 0.8333, 0.5, 0.3201], ["C", 0.0, 0.8333, 0.3201], ["C", 0.0, 0.3333, 0.3201], ["H", 0.1667, 0.6667, 0.2996], ["H", 0.3333, 0.0, 0.2996], ["H", 0.1667, 0.1667, 0.2996], ["H", 0.3333, 0.5, 0.2996], ["H", 0.5, 0.8333, 0.2996], ["H", 0.5, 0.3333, 0.2996], ["H", 0.6667, 0.6667, 0.2996], ["H", 0.8333, 0.0, 0.2996], ["H", 0.6667, 0.1667, 0.2996], ["H", 0.8333, 0.5, 0.2996], ["H", 0.0, 0.8333, 0.2996], ["H", 0.0, 0.3333, 0.2996], ["Si", 0.9943, 0.4947, 0.9989], ["Si", 0.1636, 0.8282, 0.9977], ["Si", 0.0008, 0.9996, 0.9982], ["Si", 0.1678, 0.3364, 0.9987], ["Si", 0.347, 0.6714, 0.999], ["Si", 0.3286, 0.169, 0.9988], ["Si", 0.499, 0.5017, 0.0123], ["Si", 0.6715, 0.8336, 0.9986], ["Si", 0.499, 0.0017, 0.9988], ["Si", 0.6639, 0.3318, 0.9998], ["Si", 0.8229, 0.6541, 0.9992], ["Si", 0.8323, 0.1636, 0.9984], ["C", 0.1695, 0.664, 0.01], ["C", 0.3297, 0.9999, 0.0105], ["C", 0.1647, 0.1677, 0.0114], ["C", 0.3316, 0.5003, 0.0132], ["C", 0.5056, 0.838, 0.0117], ["C", 0.4977, 0.3324, 0.0129], ["C", 0.6669, 0.6677, 0.0134], ["C", 0.8352, 0.9997, 0.0113], ["C", 0.6663, 0.1665, 0.0114], ["C", 0.8308, 0.4961, 0.0124], ["C", 0.9953, 0.8276, 0.0101], ["C", 0.9991, 0.3313, 0.0112], ["Si", 0.1675, 0.6667, 0.047], ["Si", 0.3316, 0.9992, 0.0472], ["Si", 0.1651, 0.1659, 0.0476], ["Si", 0.3307, 0.4998, 0.0495], ["Si", 0.5013, 0.8352, 0.0476], ["Si", 0.4995, 0.3312, 0.0495], ["Si", 0.6687, 0.669, 0.0495], ["Si", 0.8337, 0.0006, 0.0474], ["Si", 0.6675, 0.1667, 0.0476], ["Si", 0.8337, 0.4992, 0.048], ["Si", 0.9994, 0.832, 0.0471], ["Si", 0.9992, 0.332, 0.0474], ["C", 0.1667, 0.5, 0.0602], ["C", 0.3333, 0.8333, 0.0602], ["C", 0.1667, 1.0, 0.0602], ["C", 0.3333, 0.3333, 0.0602], ["C", 0.5, 0.6667, 0.0602], ["C", 0.5, 0.1667, 0.0602], ["C", 0.6667, 0.5, 0.0602], ["C", 0.8333, 0.8333, 0.0602], ["C", 0.6667, 1.0, 0.0602], ["C", 0.8333, 0.3333, 0.0602], ["C", 0.0, 0.6667, 0.0602], ["C", 0.0, 0.1667, 0.0602], ["Si", 0.1667, 0.5, 0.0965], ["Si", 0.3333, 0.8333, 0.0965], ["Si", 0.1667, 1.0, 0.0965], ["Si", 0.3333, 0.3333, 0.0965], ["Si", 0.5, 0.6667, 0.0965], ["Si", 0.5, 0.1667, 0.0965], ["Si", 0.6667, 0.5, 0.0965], ["Si", 0.8333, 0.8333, 0.0965], ["Si", 0.6667, 1.0, 0.0965], ["Si", 0.8333, 0.3333, 0.0965], ["Si", 0.0, 0.6667, 0.0965], ["Si", 0.0, 0.1667, 0.0965], ["C", 0.1667, 0.6667, 0.1086], ["C", 0.3333, 0.0, 0.1086], ["C", 0.1667, 0.1667, 0.1086], ["C", 0.3333, 0.5, 0.1086], ["C", 0.5, 0.8333, 0.1086], ["C", 0.5, 0.3333, 0.1086], ["C", 0.6667, 0.6667, 0.1086], ["C", 0.8333, 0.0, 0.1086], ["C", 0.6667, 0.1667, 0.1086], ["C", 0.8333, 0.5, 0.1086], ["C", 0.0, 0.8333, 0.1086], ["C", 0.0, 0.3333, 0.1086], ["Si", 0.1667, 0.6667, 0.1448], ["Si", 0.3333, 0.0, 0.1448], ["Si", 0.1667, 0.1667, 0.1448], ["Si", 0.3333, 0.5, 0.1448], ["Si", 0.5, 0.8333, 0.1448], ["Si", 0.5, 0.3333, 0.1448], ["Si", 0.6667, 0.6667, 0.1448], ["Si", 0.8333, 0.0, 0.1448], ["Si", 0.6667, 0.1667, 0.1448], ["Si", 0.8333, 0.5, 0.1448], ["Si", 0.0, 0.8333, 0.1448], ["Si", 0.0, 0.3333, 0.1448], ["C", 1.0, 0.5, 0.1567], ["C", 0.1667, 0.8333, 0.1567], ["C", 0.0, 0.0, 0.1567], ["C", 0.1667, 0.3333, 0.1567], ["C", 0.3333, 0.6667, 0.1567], ["C", 0.3333, 0.1667, 0.1567], ["C", 0.5, 0.5, 0.1567], ["C", 0.6667, 0.8333, 0.1567], ["C", 0.5, 1.0, 0.1567], ["C", 0.6667, 0.3333, 0.1567], ["C", 0.8333, 0.6667, 0.1567], ["C", 0.8333, 0.1667, 0.1567], ["Si", 1.0, 0.5, 0.193], ["Si", 0.1667, 0.8333, 0.193], ["Si", 0.0, 0.0, 0.193], ["Si", 0.1667, 0.3333, 0.193], ["Si", 0.3333, 0.6667, 0.193], ["Si", 0.3333, 0.1667, 0.193], ["Si", 0.5, 0.5, 0.193], ["Si", 0.6667, 0.8333, 0.193], ["Si", 0.5, 1.0, 0.193], ["Si", 0.6667, 0.3333, 0.193], ["Si", 0.8333, 0.6667, 0.193], ["Si", 0.8333, 0.1667, 0.193], ["C", 0.1667, 0.6667, 0.2051], ["C", 0.3333, 0.0, 0.2051], ["C", 0.1667, 0.1667, 0.2051], ["C", 0.3333, 0.5, 0.2051], ["C", 0.5, 0.8333, 0.2051], ["C", 0.5, 0.3333, 0.2051], ["C", 0.6667, 0.6667, 0.2051], ["C", 0.8333, 0.0, 0.2051], ["C", 0.6667, 0.1667, 0.2051], ["C", 0.8333, 0.5, 0.2051], ["C", 0.0, 0.8333, 0.2051], ["C", 0.0, 0.3333, 0.2051], ["H", 0.1667, 0.6667, 0.2256], ["H", 0.3333, 0.0, 0.2256], ["H", 0.1667, 0.1667, 0.2256], ["H", 0.3333, 0.5, 0.2256], ["H", 0.5, 0.8333, 0.2256], ["H", 0.5, 0.3333, 0.2256], ["H", 0.6667, 0.6667, 0.2256], ["H", 0.8333, 0.0, 0.2256], ["H", 0.6667, 0.1667, 0.2256], ["H", 0.8333, 0.5, 0.2256], ["H", 0.0, 0.8333, 0.2256], ["H", 0.0, 0.3333, 0.2256], ["O", 0.0132, 0.0053, 0.967], ["Sr", 0.2077, 0.3665, 0.872], ["Sr", 0.061, 0.4568, 0.7545], ["O", 0.856, 0.1755, 0.558], ["O", 0.9656, 0.5364, 0.6682], ["O", 0.1125, 0.6691, 0.7769], ["Sr", 0.7862, 0.79, 0.5866], ["O", 0.0236, 0.1597, 0.8916], ["Sr", 0.5037, 0.4536, 0.9591], ["O", 0.0127, 0.9901, 0.6142], ["O", 0.6237, 0.8532, 0.6183], ["O", 0.6696, 0.115, 0.9075], ["O", 0.5866, 0.0807, 0.6713], ["Sr", 0.2233, 0.1363, 0.6401], ["O", 0.6903, 0.6472, 0.7293], ["O", 0.431, 0.122, 0.6154], ["O", 0.6589, 0.8523, 0.5571], ["Sr", 0.8704, 0.4804, 0.5847], ["O", 0.2157, 0.905, 0.6635], ["O", 0.3152, 0.8119, 0.8533], ["Sr", 0.4257, 0.5383, 0.7679], ["O", 0.5124, 0.7766, 0.783], ["O", 0.6357, 0.3304, 0.9693], ["Sr", 0.6347, 0.2924, 0.6448], ["Sr", 0.0285, 0.1871, 0.9399], ["O", 0.3715, 0.6421, 0.6677], ["O", 0.5269, 0.1003, 0.7359], ["O", 0.0607, 0.4011, 0.843], ["O", 0.1708, 0.8566, 0.725], ["O", 0.0965, 0.2187, 0.6714], ["Sr", 0.1891, 0.6871, 0.693], ["O", 0.3221, 0.1542, 0.5572], ["Sr", 0.3685, 0.063, 0.6986], ["Sr", 0.4423, 0.2153, 0.8247], ["O", 0.794, 0.0067, 0.7189], ["O", 0.4955, 0.0045, 0.9679], ["Sr", 0.1237, 0.0191, 0.875], ["O", 0.3527, 0.8212, 0.9115], ["Sr", 0.1842, 0.6102, 0.9446], ["Sr", 0.4803, 0.3416, 0.586], ["O", 0.3833, 0.6693, 0.9688], ["Y", 0.6406, 0.2124, 0.771], ["O", 0.8526, 0.6623, 0.5578], ["Sr", 0.7652, 0.9362, 0.7634], ["Sr", 0.7882, 0.5934, 0.6891], ["Sr", 0.8623, 0.2586, 0.8755], ["Sr", 0.2689, 0.1026, 0.7634], ["O", 0.1569, 0.8183, 0.9661], ["Sr", 0.043, 0.2285, 0.8116], ["Y", 0.0371, 0.1813, 0.5865], ["O", 0.2951, 0.2231, 0.723], ["O", 0.665, 0.326, 0.5589], ["Sr", 0.5556, 0.9556, 0.8175], ["O", 0.4481, 0.9571, 0.5567], ["O", 0.7746, 0.1315, 0.7889], ["O", 0.78, 0.621, 0.9691], ["O", 0.1716, 0.3374, 0.5565], ["Sr", 0.6047, 0.7798, 0.7026], ["O", 0.5439, 0.397, 0.6785], ["O", 0.2371, 0.3509, 0.6104], ["O", 0.1963, 0.4281, 0.7872], ["O", 0.0062, 0.974, 0.7613], ["O", 0.0726, 0.4792, 0.9024], ["Sr", 0.0142, 0.7364, 0.6376], ["O", 0.355, 0.1157, 0.8942], ["Sr", 0.2496, 0.945, 0.5834], ["Y", 0.1689, 0.701, 0.8863], ["O", 0.8302, 0.1586, 0.9669], ["Sr", 0.5697, 0.3854, 0.7313], ["Sr", 0.3102, 0.4117, 0.6948], ["O", 0.7106, 0.5262, 0.6161], ["Sr", 0.0912, 0.4098, 0.6422], ["O", 0.1803, 0.7065, 0.6096], ["Sr", 0.9582, 0.7306, 0.754], ["Sr", 0.9456, 0.7943, 0.9429], ["Sr", 0.4133, 0.8794, 0.6407], ["Sr", 0.3282, 0.0213, 0.9398], ["O", 0.2199, 0.2005, 0.8388], ["O", 0.9978, 0.9949, 0.5581], ["O", 0.8968, 0.226, 0.614], ["Sr", 0.7855, 0.3125, 0.9409], ["O", 0.2943, 0.5886, 0.7287], ["Y", 0.4785, 0.0212, 0.8823], ["O", 0.5137, 0.3356, 0.7773], ["O", 0.7996, 0.383, 0.7412], ["Sr", 0.652, 0.0444, 0.5855], ["Sr", 0.3488, 0.8328, 0.7572], ["Sr", 0.8351, 0.0125, 0.6453], ["O", 0.6034, 0.1443, 0.849], ["O", 0.4892, 0.5244, 0.5581], ["Sr", 0.2822, 0.5629, 0.5803], ["O", 0.9746, 0.4837, 0.9681], ["O", 0.0461, 0.7959, 0.8996], ["Sr", 0.563, 0.6233, 0.6409], ["O", 0.0576, 0.5313, 0.5555], ["O", 0.6871, 0.8188, 0.9683], ["O", 0.4346, 0.0427, 0.7913], ["Sr", 0.0311, 0.0352, 0.712], ["Sr", 0.7437, 0.1871, 0.7077], ["Sr", 0.5817, 0.9027, 0.9398], ["O", 0.1909, 0.3646, 0.9679], ["O", 0.7648, 0.7783, 0.6689], ["O", 0.3397, 0.1997, 0.9682], ["Sr", 0.194, 0.6151, 0.8162]]}, "definitions": "The barrier for holes is the channel's valence edge less the insulator's, and that for electrons is the insulator's conduction edge less the channel's. By our own rule, the glass's valence edge passes over one filled level for every 20 anions, which in oxides usually puts it 0.2 to 0.7 eV under the highest, and with nitrogen can put it further. Its conduction edge passes over up to as many empty levels that are spread over fewer than ten atoms.", "run_times": ["r²SCAN and HSE06 on the channel's crystal (8 atoms): 8 s on 16 vCPUs (Intel Xeon).", "melt, quench and vibrations of the glass with PET-MAD, 6 runs (92 atoms): 932 to 1,535 s each on 4 vCPUs (AMD EPYC, Intel Xeon).", "r²SCAN relaxation of the glass in the DFT code, 6 runs (92 atoms): 457 to 1,590 s each on 16 vCPUs (Intel Xeon).", "levels of the glass in the DFT code, once with HSE06 and twice with dielectric-dependent PBE0, 6 runs (92 atoms): 335 to 701 s each on 16 vCPUs (Intel Xeon).", "melt and quench of the insulator on the channel with PET-MAD, 10 runs (272 atoms): 729 to 3,270 s each on 16 vCPUs (AMD EPYC, Intel Xeon).", "r²SCAN relaxation of the stack in the DFT code, 10 runs (368 atoms): 318 to 1,386 s each on 16 vCPUs (Intel Xeon)."]}